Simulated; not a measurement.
{"material": "Si₀.₅₉₃₇₅Ge₀.₄₀₆₂₅/Si₀.₇₅Ge₀.₂₅ on Si(001)", "family": "junctions of silicon, germanium and tin", "design": {"substrate": "Si", "face": "001", "first": "Si0.59375Ge0.40625", "second": "Si0.75Ge0.25"}, "junction": "Si₀.₅₉₃₇₅Ge₀.₄₀₆₂₅/Si₀.₇₅Ge₀.₂₅ on Si(001)", "substrate": "Si", "face": "001", "method": "VASP. Each layer is strained to the substrate's lattice and relaxed in r²SCAN+rVV10. Its band edges are HSE06's, plus the shift that spin–orbit coupling gives the valence edge in r²SCAN. A superlattice of the two, relaxed in r²SCAN, lines them up. An alloy's conduction edge is the centre of its lowest unfolded valley. Its valence edge comes from the centre of its cell's three top levels, split again by the standard three-band formula, with its parents' calculated splitting under this strain and the cell's own strength of spin–orbit coupling.", "check_against_measurements": {"summary": "Against 19 measured junctions on (001), the barrier for holes missed by 0.10 eV on average, which passed narrowly. Most were measured by only one laboratory each, 17 have pure silicon as one side, and only three differ in tin, by up to 10%. The four barriers for electrons all join silicon to alloys with at most 35% germanium, so those in germanium-rich or tin alloys are unchecked, as are junctions of germanium with its tin alloys, the (110) face and the gaps.", "properties": {"barrier for holes": {"bar": "met", "least_change_taken_as_resolved": "0.2 eV"}, "barrier for electrons": {"bar": "missed, with only four measured junctions against the six needed, though those were 0.05 eV off on average", "least_change_taken_as_resolved": "0.2 eV"}}}, "limits": "The atoms are at rest and the interfaces abrupt. Each layer is taken as coherent and uniform, whether or not it could be grown so. This method's gaps are mostly too small, by up to about 0.3 eV in cubic III–V compounds, 0.5 in cubic II–VI ones and 0.9 in ZnO, so it can close a narrow gap that is really open. Against the centre of the top levels in cells of 256 atoms, in r²SCAN without spin–orbit coupling, an alloy's valence edge was mostly within 0.04 eV, but up to 0.12 too low in alloys of very unlike anions, whose highest, partly localised level lay up to 0.18 above it. The small cell also mixes the valleys, so the conduction edge can lie 0.3 eV above the cell's lowest level, and is then uncertain by about 0.1.", "definition": "A barrier is the step in energy that a carrier meets in passing from the first layer into the second, as the mean of the superlattice's two interfaces. For electrons it is the second layer's conduction edge less the first's, and for holes the first layer's valence edge less the second's.", "barriers_eV": {"HSE06": {"electrons": -0.06, "holes": 0.151}, "HSE06 with spin–orbit coupling": {"electrons": -0.06, "holes": 0.164}}, "alignment_as_calculated": "of type II, with electrons in the second layer and holes in the first, whose edges lie 0.77 eV apart, though its smaller barrier is near enough to zero for the method's error to change the type", "first_layer": {"material": "Si0.59375Ge0.40625", "cell": "one special quasirandom structure of 32 atoms", "unstrained_a_by_Vegards_law_A": 5.521, "mean_strain_in_plane_percent": -1.61, "strain_along_growth_axis_percent": 0.97, "mean_tensile_stress_in_plane_GPa": -2.6, "mean_bond_lengths_A": {"Ge–Ge": 2.417, "Si–Ge": 2.381, "Si–Si": 2.343}, "band_gap_eV": {"HSE06": 0.883, "HSE06 with spin–orbit coupling": 0.831}, "HSE06_valleys_above_conduction_edge_eV": {"Δ": [0.0, 0.0, 0.21], "X": [0.14, 0.13, 0.3], "L": [0.71, 0.7, 0.72, 0.7], "Γ": [2.03]}, "splitting_of_top_two_valence_bands_from_its_parents_under_this_strain_eV": 0.078, "small_cells_own_highest_level_above_the_valence_edge_eV": 0.005, "structure_before_relaxing": {"cell_A": [[7.682, 0.0, 0.0], [0.0, 7.682, 0.0], [0.0, 0.0, 11.212]], "symbols": ["Ge", "Si", "Si", "Si", "Ge", "Ge", "Si", "Si", "Ge", "Si", "Si", "Si", "Si", "Si", "Si", "Ge", "Ge", "Si", "Ge", "Si", "Si", "Ge", "Ge", "Ge", "Si", "Si", "Si", "Ge", "Si", "Ge", "Ge", "Si"], "positions_A": [[0.0, 0.0, 0.701], [1.92, 0.0, 2.102], [1.92, 1.92, 3.504], [0.0, 1.92, 4.905], [0.0, 0.0, 6.307], [1.92, 0.0, 7.708], [1.92, 1.92, 9.11], [0.0, 1.92, 10.511], [0.0, 3.841, 0.701], [1.92, 3.841, 2.102], [1.92, 5.762, 3.504], [0.0, 5.762, 4.905], [0.0, 3.841, 6.307], [1.92, 3.841, 7.708], [1.92, 5.762, 9.11], [0.0, 5.762, 10.511], [3.841, 0.0, 0.701], [5.762, 0.0, 2.102], [5.762, 1.92, 3.504], [3.841, 1.92, 4.905], [3.841, 0.0, 6.307], [5.762, 0.0, 7.708], [5.762, 1.92, 9.11], [3.841, 1.92, 10.511], [3.841, 3.841, 0.701], [5.762, 3.841, 2.102], [5.762, 5.762, 3.504], [3.841, 5.762, 4.905], [3.841, 3.841, 6.307], [5.762, 3.841, 7.708], [5.762, 5.762, 9.11], [3.841, 5.762, 10.511]]}, "structure_after_relaxing": {"cell_A": [[7.682, 0.0, 0.0], [0.0, 7.682, 0.0], [0.0, 0.0, 11.149]], "symbols": ["Ge", "Si", "Si", "Si", "Ge", "Ge", "Si", "Si", "Ge", "Si", "Si", "Si", "Si", "Si", "Si", "Ge", "Ge", "Si", "Ge", "Si", "Si", "Ge", "Ge", "Ge", "Si", "Si", "Si", "Ge", "Si", "Ge", "Ge", "Si"], "positions_A": [[0.014, 0.027, 0.723], [1.917, 0.003, 2.146], [1.931, 1.929, 3.489], [0.032, 1.952, 4.861], [0.014, -0.008, 6.217], [1.946, -0.0, 7.685], [1.9, 1.952, 9.054], [0.029, 1.926, 10.448], [0.01, 3.816, 0.728], [1.944, 3.839, 2.12], [1.901, 5.755, 3.468], [0.009, 5.729, 4.84], [0.038, 3.848, 6.24], [1.918, 3.84, 7.656], [1.952, 5.729, 9.048], [0.033, 5.758, 10.441], [3.827, -0.031, 0.729], [5.766, -0.02, 2.115], [5.751, 1.931, 3.496], [3.809, 1.925, 4.889], [3.826, 0.025, 6.242], [5.736, 0.004, 7.631], [5.784, 1.929, 9.075], [3.81, 1.953, 10.476], [3.83, 3.869, 0.733], [5.737, 3.861, 2.09], [5.782, 5.75, 3.474], [3.834, 5.758, 4.868], [3.805, 3.818, 6.262], [5.765, 3.837, 7.603], [5.727, 5.752, 9.068], [3.807, 5.729, 10.469]]}}, "second_layer": {"material": "Si0.75Ge0.25", "cell": "one special quasirandom structure of 32 atoms", "unstrained_a_by_Vegards_law_A": 5.486, "mean_strain_in_plane_percent": -0.98, "strain_along_growth_axis_percent": 0.56, "mean_tensile_stress_in_plane_GPa": -1.6, "mean_bond_lengths_A": {"Ge–Ge": 2.42, "Si–Ge": 2.38, "Si–Si": 2.348}, "band_gap_eV": {"HSE06": 0.975, "HSE06 with spin–orbit coupling": 0.935}, "HSE06_valleys_above_conduction_edge_eV": {"Δ": [0.0, 0.0, 0.12], "X": [0.1, 0.12, 0.21], "L": [0.86, 0.87, 0.86, 0.87], "Γ": [2.13]}, "splitting_of_top_two_valence_bands_from_its_parents_under_this_strain_eV": 0.054, "small_cells_own_highest_level_above_the_valence_edge_eV": -0.001, "structure_before_relaxing": {"cell_A": [[7.682, 0.0, 0.0], [0.0, 7.682, 0.0], [0.0, 0.0, 11.074]], "symbols": ["Si", "Si", "Si", "Ge", "Ge", "Si", "Si", "Si", "Si", "Si", "Si", "Si", "Ge", "Si", "Ge", "Si", "Si", "Si", "Si", "Si", "Ge", "Si", "Si", "Si", "Si", "Ge", "Ge", "Si", "Si", "Ge", "Si", "Si"], "positions_A": [[0.0, 0.0, 0.692], [1.92, 0.0, 2.076], [1.92, 1.92, 3.461], [0.0, 1.92, 4.845], [0.0, 0.0, 6.229], [1.92, 0.0, 7.614], [1.92, 1.92, 8.998], [0.0, 1.92, 10.382], [0.0, 3.841, 0.692], [1.92, 3.841, 2.076], [1.92, 5.762, 3.461], [0.0, 5.762, 4.845], [0.0, 3.841, 6.229], [1.92, 3.841, 7.614], [1.92, 5.762, 8.998], [0.0, 5.762, 10.382], [3.841, 0.0, 0.692], [5.762, 0.0, 2.076], [5.762, 1.92, 3.461], [3.841, 1.92, 4.845], [3.841, 0.0, 6.229], [5.762, 0.0, 7.614], [5.762, 1.92, 8.998], [3.841, 1.92, 10.382], [3.841, 3.841, 0.692], [5.762, 3.841, 2.076], [5.762, 5.762, 3.461], [3.841, 5.762, 4.845], [3.841, 3.841, 6.229], [5.762, 3.841, 7.614], [5.762, 5.762, 8.998], [3.841, 5.762, 10.382]]}, "structure_after_relaxing": {"cell_A": [[7.682, 0.0, 0.0], [0.0, 7.682, 0.0], [0.0, 0.0, 11.033]], "symbols": ["Si", "Si", "Si", "Ge", "Ge", "Si", "Si", "Si", "Si", "Si", "Si", "Si", "Ge", "Si", "Ge", "Si", "Si", "Si", "Si", "Si", "Ge", "Si", "Si", "Si", "Si", "Ge", "Ge", "Si", "Si", "Ge", "Si", "Si"], "positions_A": [[0.004, 0.008, 0.696], [1.928, -0.003, 2.059], [1.948, 1.92, 3.406], [0.002, 1.912, 4.779], [0.003, -0.018, 6.235], [1.925, 0.024, 7.614], [1.925, 1.92, 8.973], [0.011, 1.918, 10.343], [0.024, 3.835, 0.669], [1.924, 3.845, 2.053], [1.925, 5.763, 3.429], [0.031, 5.769, 4.81], [0.024, 3.858, 6.206], [1.948, 3.817, 7.593], [1.928, 5.762, 8.978], [-0.015, 5.765, 10.369], [3.837, 0.003, 0.69], [5.754, 0.023, 2.045], [5.732, 1.9, 3.431], [3.836, 1.936, 4.802], [3.838, 0.006, 6.212], [5.757, -0.003, 7.631], [5.759, 1.901, 8.999], [3.832, 1.914, 10.348], [3.818, 3.839, 0.665], [5.759, 3.816, 2.037], [5.758, 5.783, 3.456], [3.81, 5.745, 4.829], [3.817, 3.833, 6.185], [5.732, 3.844, 7.61], [5.755, 5.782, 9.005], [3.857, 5.769, 10.373]]}}, "superlattice_before_relaxing": {"cell_A": [[7.682, 0.0, 0.0], [0.0, 7.682, 0.0], [0.0, 0.0, 33.273]], "symbols": ["Ge", "Si", "Si", "Si", "Ge", "Ge", "Si", "Si", "Ge", "Si", "Si", "Si", "Si", "Si", "Si", "Ge", "Ge", "Si", "Ge", "Si", "Si", "Ge", "Ge", "Ge", "Si", "Si", "Si", "Ge", "Si", "Ge", "Ge", "Si", "Ge", "Si", "Si", "Si", "Ge", "Si", "Si", "Si", "Ge", "Si", "Ge", "Si", "Si", "Si", "Si", "Ge", "Si", "Si", "Si", "Ge", "Ge", "Si", "Si", "Si", "Si", "Si", "Si", "Si", "Ge", "Si", "Ge", "Si", "Si", "Si", "Si", "Si", "Ge", "Si", "Si", "Si", "Si", "Ge", "Ge", "Si", "Si", "Ge", "Si", "Si", "Si", "Si", "Si", "Ge", "Si", "Si", "Si", "Si", "Si", "Si", "Si", "Si", "Si", "Ge", "Ge", "Si"], "positions_A": [[0.014, 0.027, 0.723], [1.917, 0.003, 2.146], [1.931, 1.929, 3.489], [0.032, 1.952, 4.861], [0.014, 7.674, 6.217], [1.946, 7.682, 7.685], [1.9, 1.952, 9.054], [0.029, 1.926, 10.448], [0.01, 3.816, 0.728], [1.944, 3.839, 2.12], [1.901, 5.755, 3.468], [0.009, 5.729, 4.84], [0.038, 3.848, 6.24], [1.918, 3.84, 7.656], [1.952, 5.729, 9.048], [0.033, 5.758, 10.441], [3.827, 7.651, 0.729], [5.766, 7.662, 2.115], [5.751, 1.931, 3.496], [3.809, 1.925, 4.889], [3.826, 0.025, 6.242], [5.736, 0.004, 7.631], [5.784, 1.929, 9.075], [3.81, 1.953, 10.476], [3.83, 3.869, 0.733], [5.737, 3.861, 2.09], [5.782, 5.75, 3.474], [3.834, 5.758, 4.868], [3.805, 3.818, 6.262], [5.765, 3.837, 7.603], [5.727, 5.752, 9.068], [3.807, 5.729, 10.469], [0.014, 0.027, 11.872], [1.917, 0.003, 13.295], [1.931, 1.929, 14.638], [0.032, 1.952, 16.01], [0.01, 3.816, 11.877], [1.944, 3.839, 13.269], [1.901, 5.755, 14.617], [0.009, 5.729, 15.989], [3.827, 7.651, 11.878], [5.766, 7.662, 13.264], [5.751, 1.931, 14.645], [3.809, 1.925, 16.038], [3.83, 3.869, 11.882], [5.737, 3.861, 13.239], [5.782, 5.75, 14.623], [3.834, 5.758, 16.017], [0.004, 0.008, 17.419], [1.928, 7.679, 18.782], [1.948, 1.92, 20.13], [0.002, 1.912, 21.503], [0.003, 7.664, 22.958], [1.925, 0.024, 24.337], [1.925, 1.92, 25.696], [0.011, 1.918, 27.066], [0.024, 3.835, 17.393], [1.924, 3.845, 18.776], [1.925, 5.763, 20.152], [0.031, 5.769, 21.533], [0.024, 3.858, 22.929], [1.948, 3.817, 24.316], [1.928, 5.762, 25.701], [7.667, 5.765, 27.092], [3.837, 0.003, 17.414], [5.754, 0.023, 18.768], [5.732, 1.9, 20.155], [3.836, 1.936, 21.525], [3.838, 0.006, 22.936], [5.757, 7.679, 24.355], [5.759, 1.901, 25.722], [3.832, 1.914, 27.071], [3.818, 3.839, 17.388], [5.759, 3.816, 18.761], [5.758, 5.783, 20.179], [3.81, 5.745, 21.552], [3.817, 3.833, 22.908], [5.732, 3.844, 24.333], [5.755, 5.782, 25.729], [3.857, 5.769, 27.097], [0.004, 0.008, 28.452], [1.928, 7.679, 29.816], [1.948, 1.92, 31.163], [0.002, 1.912, 32.536], [0.024, 3.835, 28.426], [1.924, 3.845, 29.809], [1.925, 5.763, 31.185], [0.031, 5.769, 32.566], [3.837, 0.003, 28.447], [5.754, 0.023, 29.801], [5.732, 1.9, 31.188], [3.836, 1.936, 32.558], [3.818, 3.839, 28.421], [5.759, 3.816, 29.794], [5.758, 5.783, 31.212], [3.81, 5.745, 32.585]]}, "superlattice_after_relaxing": {"cell_A": [[7.682, 0.0, 0.0], [0.0, 7.682, 0.0], [0.0, 0.0, 33.273]], "symbols": ["Ge", "Si", "Si", "Si", "Ge", "Ge", "Si", "Si", "Ge", "Si", "Si", "Si", "Si", "Si", "Si", "Ge", "Ge", "Si", "Ge", "Si", "Si", "Ge", "Ge", "Ge", "Si", "Si", "Si", "Ge", "Si", "Ge", "Ge", "Si", "Ge", "Si", "Si", "Si", "Ge", "Si", "Si", "Si", "Ge", "Si", "Ge", "Si", "Si", "Si", "Si", "Ge", "Si", "Si", "Si", "Ge", "Ge", "Si", "Si", "Si", "Si", "Si", "Si", "Si", "Ge", "Si", "Ge", "Si", "Si", "Si", "Si", "Si", "Ge", "Si", "Si", "Si", "Si", "Ge", "Ge", "Si", "Si", "Ge", "Si", "Si", "Si", "Si", "Si", "Ge", "Si", "Si", "Si", "Si", "Si", "Si", "Si", "Si", "Si", "Ge", "Ge", "Si"], "positions_A": [[0.013, -0.022, 0.73], [1.923, 0.005, 2.138], [1.927, 1.931, 3.477], [0.032, 1.954, 4.854], [0.014, 7.671, 6.206], [1.945, 7.682, 7.68], [1.9, 1.954, 9.053], [0.031, 1.928, 10.449], [0.007, 3.861, 0.716], [1.952, 3.835, 2.095], [1.913, 5.75, 3.453], [0.012, 5.725, 4.82], [0.038, 3.85, 6.231], [1.917, 3.84, 7.651], [1.953, 5.727, 9.046], [0.033, 5.757, 10.441], [3.831, 7.681, 0.715], [5.761, 7.657, 2.115], [5.755, 1.934, 3.483], [3.808, 1.927, 4.874], [3.825, 0.028, 6.234], [5.735, 0.004, 7.627], [5.784, 1.931, 9.075], [3.809, 1.958, 10.481], [3.834, 3.84, 0.689], [5.731, 3.864, 2.074], [5.77, 5.746, 3.469], [3.831, 5.755, 4.869], [3.804, 3.814, 6.257], [5.766, 3.837, 7.597], [5.725, 5.751, 9.067], [3.806, 5.725, 10.474], [0.016, 0.029, 11.87], [1.916, 0.003, 13.295], [1.928, 1.918, 14.65], [0.031, 1.919, 16.029], [0.011, 3.816, 11.884], [1.937, 3.841, 13.291], [1.89, 5.767, 14.634], [0.001, 5.765, 16.023], [3.826, 7.651, 11.879], [5.767, 7.664, 13.26], [5.753, 1.922, 14.653], [3.809, 1.916, 16.044], [3.828, 3.87, 11.902], [5.744, 3.862, 13.254], [5.792, 5.762, 14.625], [3.84, 5.769, 16.005], [0.005, 0.003, 17.399], [1.924, 7.676, 18.774], [1.944, 1.919, 20.123], [0.001, 1.912, 21.5], [0.002, 7.664, 22.96], [1.926, 0.024, 24.339], [1.926, 1.92, 25.7], [0.011, 1.917, 27.071], [0.032, 3.841, 17.376], [1.92, 3.848, 18.776], [1.924, 5.765, 20.151], [0.03, 5.77, 21.531], [0.024, 3.859, 22.929], [1.949, 3.816, 24.317], [1.929, 5.761, 25.706], [7.667, 5.765, 27.1], [3.835, 0.015, 17.41], [5.757, 0.022, 18.754], [5.735, 1.901, 20.141], [3.838, 1.936, 21.516], [3.839, 0.008, 22.934], [5.756, 7.679, 24.359], [5.758, 1.9, 25.728], [3.831, 1.913, 27.078], [3.808, 3.829, 17.389], [5.761, 3.819, 18.744], [5.758, 5.783, 20.17], [3.811, 5.746, 21.548], [3.817, 3.832, 22.904], [5.73, 3.844, 24.337], [5.755, 5.782, 25.736], [3.857, 5.769, 27.105], [0.006, 0.009, 28.46], [1.928, 7.68, 29.829], [1.951, 1.924, 31.177], [0.004, 1.915, 32.551], [0.024, 3.833, 28.433], [1.926, 3.842, 29.815], [1.925, 5.758, 31.192], [0.034, 5.765, 32.577], [3.836, 0.004, 28.456], [5.754, 0.024, 29.809], [5.731, 1.897, 31.203], [3.836, 1.936, 32.581], [3.818, 3.838, 28.427], [5.758, 3.814, 29.805], [5.76, 5.785, 31.221], [3.809, 5.744, 32.592]]}, "run_times": ["r²SCAN+rVV10 relaxation of a strained layer in VASP, 2 runs (32 atoms): 846 to 1,002 s each on 16 vCPUs (Intel Xeon).", "r²SCAN and HSE06 levels of a strained layer in VASP, 2 runs (32 atoms): 1,385 to 1,617 s each on 16 vCPUs (AMD EPYC).", "r²SCAN levels of a strained layer, without and with spin–orbit coupling, in VASP, 2 runs (32 atoms): 429 to 451 s each on 16 vCPUs (Intel Xeon).", "r²SCAN relaxation of the superlattice in VASP (96 atoms): 2,921 s on 60 vCPUs (AMD EPYC)."]}